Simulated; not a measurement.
{"series": "A metal's adatom takes a ligand from the terrace and desorbs (the metal and its face: Au on Au(111); the element that it takes: F; the atoms of that element that it already has: 1; its other ligands, which are O atoms: 0)", "what_changes": "the atoms of that element on the cell's terrace", "about": "These values are gathered from the members' own records, and the series may have further members that aren't given here. A pair of members is compared in the methods that have both. The methods disagree on it if two put it in opposite orders, each by more than any stated margin, and it's otherwise too close to tell if one is within that margin. Signs are counted likewise. A percentage is null where the mean size is within the margin. Agreement between methods doesn't show that they're right.", "quantities": [{"quantity": "the barrier to the ligand's uptake, from the lowest earlier minimum, in eV", "methods_and_checks": ["Plane-wave PAW DFT on slabs in the DFT code, with no zero-point terms. A learned potential proposed the structures, r²SCAN+rVV10 converged them, and any other method is a single point on those. This sort of step hasn't been checked against measurements. In a related check of 14 measured bonds of H, O, Cl and I atoms to metals, r²SCAN+rVV10 overbound by a mean 12% (28% in the four with a halogen), where RPBE erred by 5%. RPBE has no dispersion term, so can put a state that dispersion binds, as it does a large adsorbed molecule, far too high. The methods' agreement is therefore also counted without it. Each member's path starts from just one arrangement. So a difference of several tenths of an eV, or as much as a barrier itself, may only reflect the side from which the ligand comes, or a missed path."], "members": [{"member": "1", "note": "Its own record lists a doubt. The barrier counts from before a move of 2.9 Å to the path's start, whose own saddle wasn't located. ", "r²SCAN+rVV10": 0.36, "rev-vdW-DF2": 0.3, "RPBE": 0.31}, {"member": "4", "note": "Its own record lists a doubt.", "r²SCAN+rVV10": 0.29, "rev-vdW-DF2": 0.27, "RPBE": 0.3}, {"member": "9", "note": "Its own record lists a doubt.", "r²SCAN+rVV10": 0.13, "rev-vdW-DF2": 0.14, "RPBE": 0.16}], "agreement": {"margin": 0.03, "all methods but RPBE": {"on_each_member's_sign": {"agree": 3, "disagree": 0}, "on_each_pair's_order": {"agree": 2, "disagree": 0, "too_close_to_tell": 1}}, "all methods": {"on_each_member's_sign": {"agree": 3, "disagree": 0}, "on_each_pair's_order": {"agree": 2, "disagree": 0, "too_close_to_tell": 1}}, "rev-vdW-DF2 against r²SCAN+rVV10": {"on_each_member's_sign": {"agree": 3, "disagree": 0}, "on_each_pair's_order": {"agree": 2, "disagree": 0, "too_close_to_tell": 1}, "mean_difference": -0.0233, "mean_absolute_difference_as_percent_of_the_mean_size": 11.5, "mean_absolute_difference_in_changes_between_members_as_percent_of_their_mean_size": 30.4}, "RPBE against r²SCAN+rVV10": {"on_each_member's_sign": {"agree": 3, "disagree": 0}, "on_each_pair's_order": {"agree": 2, "disagree": 0, "too_close_to_tell": 1}, "mean_difference": -0.00333, "mean_absolute_difference_as_percent_of_the_mean_size": 11.5, "mean_absolute_difference_in_changes_between_members_as_percent_of_their_mean_size": 34.8}}}, {"quantity": "the reaction energy of the ligand's uptake, to the lowest adsorbed product found, in eV", "methods_and_checks": ["Plane-wave PAW DFT on slabs in the DFT code, with no zero-point terms. A learned potential proposed the structures, r²SCAN+rVV10 converged them, and any other method is a single point on those. This sort of step hasn't been checked against measurements. In a related check of 14 measured bonds of H, O, Cl and I atoms to metals, r²SCAN+rVV10 overbound by a mean 12% (28% in the four with a halogen), where RPBE erred by 5%. RPBE has no dispersion term, so can put a state that dispersion binds, as it does a large adsorbed molecule, far too high. The methods' agreement is therefore also counted without it."], "members": [{"member": "1", "note": "Its own record lists a doubt.", "r²SCAN+rVV10": -0.39, "rev-vdW-DF2": -0.41, "RPBE": -0.41}, {"member": "4", "note": "Its own record lists a doubt.", "r²SCAN+rVV10": -0.64, "rev-vdW-DF2": -0.62, "RPBE": -0.61}, {"member": "9", "note": "Its own record lists a doubt.", "r²SCAN+rVV10": -1.1, "rev-vdW-DF2": -1.01, "RPBE": -0.98}], "agreement": {"margin": 0.03, "all methods but RPBE": {"on_each_member's_sign": {"agree": 3, "disagree": 0}, "on_each_pair's_order": {"agree": 3, "disagree": 0}}, "all methods": {"on_each_member's_sign": {"agree": 3, "disagree": 0}, "on_each_pair's_order": {"agree": 3, "disagree": 0}}, "rev-vdW-DF2 against r²SCAN+rVV10": {"on_each_member's_sign": {"agree": 3, "disagree": 0}, "on_each_pair's_order": {"agree": 3, "disagree": 0}, "mean_difference": 0.03, "mean_absolute_difference_as_percent_of_the_mean_size": 6.1, "mean_absolute_difference_in_changes_between_members_as_percent_of_their_mean_size": 15.5}, "RPBE against r²SCAN+rVV10": {"on_each_member's_sign": {"agree": 3, "disagree": 0}, "on_each_pair's_order": {"agree": 3, "disagree": 0}, "mean_difference": 0.0433, "mean_absolute_difference_as_percent_of_the_mean_size": 8.0, "mean_absolute_difference_in_changes_between_members_as_percent_of_their_mean_size": 19.7}}}, {"quantity": "the desorption energy of the lowest adsorbed product found, in eV", "methods_and_checks": ["Plane-wave PAW DFT on slabs in the DFT code, with no zero-point terms. A learned potential proposed the structures, r²SCAN+rVV10 converged them, and any other method is a single point on those. This sort of step hasn't been checked against measurements. In a related check of 14 measured bonds of H, O, Cl and I atoms to metals, r²SCAN+rVV10 overbound by a mean 12% (28% in the four with a halogen), where RPBE erred by 5%. RPBE has no dispersion term, so can put a state that dispersion binds, as it does a large adsorbed molecule, far too high. The methods' agreement is therefore also counted without it."], "members": [{"member": "1", "note": "Its own record lists a doubt.", "r²SCAN+rVV10": 2.94, "rev-vdW-DF2": 2.44, "RPBE": 1.48}, {"member": "4", "note": "Its own record lists a doubt.", "r²SCAN+rVV10": 2.78, "rev-vdW-DF2": 2.31, "RPBE": 1.34}, {"member": "9", "note": "Its own record lists a doubt.", "r²SCAN+rVV10": 2.28, "rev-vdW-DF2": 1.79, "RPBE": 0.66}], "agreement": {"margin": 0.03, "all methods but RPBE": {"on_each_member's_sign": {"agree": 3, "disagree": 0}, "on_each_pair's_order": {"agree": 3, "disagree": 0}}, "all methods": {"on_each_member's_sign": {"agree": 3, "disagree": 0}, "on_each_pair's_order": {"agree": 3, "disagree": 0}}, "rev-vdW-DF2 against r²SCAN+rVV10": {"on_each_member's_sign": {"agree": 3, "disagree": 0}, "on_each_pair's_order": {"agree": 3, "disagree": 0}, "mean_difference": -0.487, "mean_absolute_difference_as_percent_of_the_mean_size": 18.2, "mean_absolute_difference_in_changes_between_members_as_percent_of_their_mean_size": 4.5}, "RPBE against r²SCAN+rVV10": {"on_each_member's_sign": {"agree": 3, "disagree": 0}, "on_each_pair's_order": {"agree": 3, "disagree": 0}, "mean_difference": -1.51, "mean_absolute_difference_as_percent_of_the_mean_size": 56.5, "mean_absolute_difference_in_changes_between_members_as_percent_of_their_mean_size": 27.3}}}, {"quantity": "the reaction energy, to the product in the gas, in eV", "methods_and_checks": ["Plane-wave PAW DFT on slabs in the DFT code, with no zero-point terms. A learned potential proposed the structures, r²SCAN+rVV10 converged them, and any other method is a single point on those. This sort of step hasn't been checked against measurements. In a related check of 14 measured bonds of H, O, Cl and I atoms to metals, r²SCAN+rVV10 overbound by a mean 12% (28% in the four with a halogen), where RPBE erred by 5%. RPBE has no dispersion term, so can put a state that dispersion binds, as it does a large adsorbed molecule, far too high. The methods' agreement is therefore also counted without it."], "members": [{"member": "1", "note": "Its own record lists a doubt.", "r²SCAN+rVV10": 2.55, "rev-vdW-DF2": 2.02, "RPBE": 1.07}, {"member": "4", "note": "Its own record lists a doubt.", "r²SCAN+rVV10": 2.15, "rev-vdW-DF2": 1.69, "RPBE": 0.73}, {"member": "9", "note": "Its own record lists a doubt.", "r²SCAN+rVV10": 1.18, "rev-vdW-DF2": 0.78, "RPBE": -0.33}], "agreement": {"margin": 0.03, "all methods but RPBE": {"on_each_member's_sign": {"agree": 3, "disagree": 0}, "on_each_pair's_order": {"agree": 3, "disagree": 0}}, "all methods": {"on_each_member's_sign": {"agree": 2, "disagree": 1}, "on_each_pair's_order": {"agree": 3, "disagree": 0}}, "rev-vdW-DF2 against r²SCAN+rVV10": {"on_each_member's_sign": {"agree": 3, "disagree": 0}, "on_each_pair's_order": {"agree": 3, "disagree": 0}, "mean_difference": -0.463, "mean_absolute_difference_as_percent_of_the_mean_size": 23.6, "mean_absolute_difference_in_changes_between_members_as_percent_of_their_mean_size": 9.5}, "RPBE against r²SCAN+rVV10": {"on_each_member's_sign": {"agree": 2, "disagree": 1}, "on_each_pair's_order": {"agree": 3, "disagree": 0}, "mean_difference": -1.47, "mean_absolute_difference_as_percent_of_the_mean_size": 75.0, "mean_absolute_difference_in_changes_between_members_as_percent_of_their_mean_size": 6.6}}}]}